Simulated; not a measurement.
{"formula": "Ag2ZnSiS4", "space_group": "Pc", "property": "spin–orbit splittings at the band edges", "method": {"name": "r²SCAN with spin–orbit coupling", "program": "dft", "known_error": "In our tests on 11 semiconductors with no atom heavier than tellurium, r²SCAN's split-off energies were typically 5% under the measured ones (in Carrier and Wei, arXiv:cond-mat/0403409), while its gaps are usually too narrow, and its spin splittings have had only one test against measurement (Sakano et al., arXiv:1205.3005)."}, "notes": ["The bands, and so the gap, were made self-consistent with spin–orbit coupling, with no atom moved.", "Coordinates of k are in the reciprocal axes of the conventional cell.", "The remaining notes are on the crystal's structure and ground state.", "r²SCAN puts Cu's and Ag's filled d levels too high, so such a compound's gap is typically 0.6 to 1.1 eV too narrow, and can close."], "values": {"r²SCAN_gap_without_the_coupling_eV": 2.25, "r²SCAN_gap_with_the_coupling_eV": 2.24, "valence_top_at": "near k = (0.01, 0.5, −0.02)", "conduction_bottom_at": "Γ", "valence_spin_splitting_meV": 2, "valence_spin_splitting_coefficient_α_eV_Å": 0.08, "conduction_spin_splitting_meV": 0, "conduction_spin_splitting_coefficient_α_eV_Å": "under 0.05"}, "measured": ["Measured: band gap 3.28 eV (monoclinic, direct).", "Measured: optical gap 3.28 eV (at an unstated temperature, by diffuse reflectance spectroscopy).", "Measured: optical gap 3.28 eV."], "structure": {"cell": {"a": 6.427, "b": 6.551, "c": 10.162, "beta": 128.79}, "sites": [["Ag", "2a", 0, 0.1533, 0], ["Ag", "2a", 0.2337, 0.3202, 0.7472], ["Zn", "2a", 0.7421, 0.3143, 0.2419], ["Si", "2a", 0.4978, 0.1838, 0.4949], ["S", "2a", 0.1528, 0.1996, 0.4813], ["S", "2a", 0.4096, 0.3156, 0.2731], ["S", "2a", 0.6123, 0.1267, 0.0072], ["S", "2a", 0.8165, 0.3403, 0.7187]], "relaxed_in": "r²SCAN", "starting_structure": "a calculated one from the Materials Project"}, "ground_state": {"method": "r²SCAN", "program": "dft", "energy_above_hull_meV_per_atom": 0, "magnetic_order": "none"}, "notes_on_the_results": {"notes": ["Without the coupling, neither edge is a threefold level that lies clear of the other bands, so no split-off energy is given.", "Spins at the valence edge: the band's two branches lie 1.5 meV apart. The edge lies 0.010 Å⁻¹ from the zone-boundary point k = (0, 0.5, 0), where time reversal makes them meet, and under 1 meV higher than the band there. Near that point they part by 2αk, with a linear coefficient α of 0.08 eV Å along [2 0 3] and next to nothing across it. The spins mix Rashba's pattern with Dresselhaus's. Their component along any one axis makes up at most 74% of their squared length, with each direction of k weighted by its splitting squared.", "Spins at the conduction edge: the band's two branches lie within 1 meV of each other. Near Γ they have no splitting that is linear in k, or one with a coefficient under 0.05 eV Å."]}, "run_times": {"this_property": ["r²SCAN+SOC single point with band energies (16 atoms, 36 k-points, with a search for the band edges): 11 min on 16 vCPUs (AMD EPYC)."]}}